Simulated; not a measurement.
{"step": "SiFCH3* → CH3* + SiF*", "face": "NiSi₂(111)", "about": "Part of a network of reactions for the thermal atomic layer deposition of NiSi2 on itself. The slab was cut from the crystal at rev-vdW-DF2's lattice (a = 5.437 Å), and is 10.9 Å thick, with its lowest 50% of atoms held and Si outermost. In rev-vdW-DF2 it had the lowest surface energy of 18 endings of 9 low-index faces that aren't polar, each in its smallest cell, at chemical potentials midway between those of the film's equilibria with its two neighbouring solids. In rev-vdW-DF2's tests of this slab with Cl, CO and an adatom, a finer k-mesh than the energies' moved an energy of adsorption by up to 0.02 eV (2.5%), a wider cell (where the site was the same) by 0.009 eV (1.1%), and more held layers by 0.01 eV (1.2%), where the percentages are of those energies' mean size.", "method": "Plane-wave PAW DFT in our DFT code. rev-vdW-DF2 made the structures and vibrations, from starts that learned potentials proposed, and r²SCAN+rVV10, optB88-vdW and RPBE are single points on those structures. optB88-vdW is close kin to rev-vdW-DF2, so their agreement shows little, and RPBE has no dispersion, so it binds large fragments too weakly. A star marks what is adsorbed. Each fragment is alone in its cell on a clean face, where a film that grows is crowded and rough. Energies are electronic, with no zero-point energy unless they say so. The slab is Ni36Si72, with its lowest 54 atoms held, in a cell of 1.15 nm² by 27.5 Å, with a dipole correction. Its k-mesh is 2×2 shifted for structures and 3×3 shifted for energies, which are extrapolated from a Gaussian smearing of 0.2 eV. Each energy had a search for lower electronic states. rev-vdW-DF2's also tested for a magnet, and the other methods have spin only where it found one. Wavenumbers are with the slab held still, so by the reduced mass the stretch of a bond to one of its atoms is too low, by up to about half where that atom is much the lighter. Reactants and products are each at their lowest found, and apart, from runs that aren't among those timed here. Atoms count as bonded within 1.22 times the sum of their covalent radii plus 0.1 Å, and hollows of different stacking aren't told apart.", "search": "The learned potential PET-MAD began 18 scans and 40 guesses with the bonds half made, and refined the lowest, which it also tried at 24 other places. Another learned potential climbed from 32 copies of the lowest tops. DFT tried 1 of the lowest paths, and a lower one may exist. Moves between sites and conformers are taken to be faster than the step. One calculator jumped between all these structures, which is the likely cause of any warning on its trajectory's energy.", "known_errors": ["Against 15 barriers of small molecules on Ru, Rh, Ir and NiAl, derived from measurements (three are those of functionals that match molecular beams, one of them RPBE), the mean absolute error was 0.41 eV (46% of the mean size) in rev-vdW-DF2, 0.50 (55%) in r²SCAN+rVV10, 0.35 (39%) in optB88-vdW and 0.16 (18%) in RPBE. On average rev-vdW-DF2 put the 7 from the gas 0.56 eV (77%) too low, the 5 splittings on the surface 0.29 eV (31%) too low and the 3 recombinations 0.28 eV (22%) too high. In rev-vdW-DF2, 29 differences between them of over 0.2 eV (0.87 on average) were 58% off, and 86% had the right sign. So rev-vdW-DF2 missed our pass mark (0.2 eV and 25%, with differences under 50% off and 85% right in sign). RPBE met it. Trends between faces are barely tested. No measured case had a halogen, a precursor or a large ligand, or was on Mo or a silicide.", "A random 162 steps were searched again on PET-MAD alone, about three times as hard and from another seed. In rev-vdW-DF2 its top was over 0.1 eV lower (about 14% of a typical barrier) in 24, and that much higher in 11. Only 10 of the lower ones were converged saddles that lead to the products, and those were at most 0.5 eV lower.", "As a test of the program alone, VASP made r²SCAN+rVV10 single points on the same structures for 1099 steps of smaller fragments without spin. Its barriers differed from our DFT code's by a mean 0.004 eV (0.6% of their mean size), and by at most 0.03."], "outcome": "The top is a saddle that was converged on DFT's forces, with a negative curvature along its mode. DFT relaxations from its two sides gave the structures before and after it. Those could stop at 0.05 eV/Å, so either may be a shelf and no true minimum.", "top_above_the_reactants_eV": {"rev-vdW-DF2": 1.23, "r²SCAN+rVV10": 1.23, "optB88-vdW": 1.3, "RPBE": 1.32, "range": "0.09 eV, 7% of their mean size (0.07 eV without RPBE)"}, "reaction_energy_eV": {"rev-vdW-DF2": -0.11, "r²SCAN+rVV10": -0.14, "optB88-vdW": -0.09, "RPBE": -0.05, "range": "0.09 eV, of values near zero (0.05 eV without RPBE)", "signs": "agree"}, "rates": {"about": "By transition-state theory, at kT/h over the highest in free energy of the top and the two sides, with no tunnelling, diffusion or count of equivalent paths. Where two fragments meet, a constant is per site, and is to be multiplied by both coverages. The adsorbate's atoms vibrate harmonically on a rigid slab, with imaginary modes and those under 50 cm⁻¹ raised to that, which understates the entropy of what is loosely bound.", "°C": [200, 300, 400], "forward": {"rev-vdW-DF2_zero_point_change_to_the_top_eV": -0.05, "rev-vdW-DF2_prefactor_over_the_top_at_300_°C_per_s": "1.7e+12", "log10_rate_constant_per_s": {"rev-vdW-DF2": [-0.3, 1.9, 3.5], "r²SCAN+rVV10": [-0.3, 1.9, 3.5], "optB88-vdW": [-1.2, 1.2, 2.9], "RPBE": [-1.3, 1.1, 2.8], "range": [1.0, 0.8, 0.7], "range_without_RPBE": [0.9, 0.7, 0.6]}}, "backward": {"rev-vdW-DF2_zero_point_change_to_the_top_eV": -0.03, "rev-vdW-DF2_prefactor_over_the_top_at_300_°C_per_s": "1.9e+12", "log10_rate_constant_per_s": {"rev-vdW-DF2": [-1.6, 0.8, 2.6], "r²SCAN+rVV10": [-2.0, 0.5, 2.3], "optB88-vdW": [-2.2, 0.3, 2.1], "RPBE": [-2.0, 0.5, 2.3], "range": [0.6, 0.5, 0.5], "range_without_RPBE": [0.6, 0.5, 0.5]}}}, "in_rev-vdW-DF2": {"apart": {"SiFCH3*": "Si to 1 Ni and 2 Si", "CH3*": "C to 1 Si", "SiF*": "Si to 1 Ni and 2 Si"}, "along_the_path": {"before": {"eV_against_the_top_on_the_structures_mesh": -1.19, "parting_C1–Si5_Å": 1.87, "bonded": "Si to 1 Ni and 2 Si"}, "top": {"eV_against_the_top_on_the_structures_mesh": 0.0, "parting_C1–Si5_Å": 2.19, "bonded": "C to 1 Si; Si to 1 Ni and 3 Si"}, "after": {"eV_against_the_top_on_the_structures_mesh": -1.23, "parting_C1–Si5_Å": 3.8, "bonded": "C to 1 Si; Si to 1 Ni and 2 Si"}}, "at_the_top": {"bonds_to_the_slab_Å": {"C1–Si(s)": [2.17], "Si5–Ni(s)": [2.38], "Si5–Si(s)": [2.41, 2.41, 2.79]}, "own_bonds_Å": {"C1–H2": 1.1, "C1–H3": 1.1, "C1–H4": 1.11, "C1–Si5": 2.19, "Si5–F6": 1.63}, "bader_charge_e": -0.19, "bader_charges_e": {"C1": -0.76, "H2": 0.07, "H3": 0.07, "H4": 0.08, "Si5": 1.21, "F6": -0.86}, "work_function_eV": {"clean": 4.74, "with_it": 4.62}, "d_band_centre_of_the_bonded_atoms_when_clean_eV": -2.67, "largest_move_of_a_slab_atom_Å": 0.28, "wavenumbers_cm-1": "290i 103 112 126 169 196 273 281 369 564 665 783 1202 1359 1365 2892 2942 3017", "structure_Å": "C1 0.00 0.00 2.12; H2 0.27 0.90 2.70; H3 -0.65 -0.68 2.70; H4 0.96 -0.55 2.06; Si5 -1.78 1.03 1.37; F6 -2.22 1.28 2.92; Si(s) 0.32 -0.18 -0.02; Ni(s) -1.51 0.87 -1.00; Si(s) -3.42 -0.20 0.11; Si(s) -1.54 3.06 0.11"}}, "run_times": ["a search for a fragment's poses with the learned potential PET-MAD (114 atoms): 691 s on 16 vCPUs (Intel Xeon).", "a search for a step's saddles with the learned potential PET-MAD (114 atoms): 808 s on 16 vCPUs (AMD EPYC).", "rev-vdW-DF2 search for a saddle and its ends in our DFT code, with the learned potential PET-MAD choosing the steps (114 atoms): 698 s on 16 vCPUs (AMD EPYC).", "rev-vdW-DF2 relaxation of a slab in our DFT code (108 atoms): 33 s on 16 vCPUs (AMD EPYC).", "rev-vdW-DF2 single point on a slab in our DFT code, with a search for lower electronic states, 3 runs (108 to 114 atoms): 26 to 1,017 s each on 16 vCPUs (AMD EPYC, Intel Xeon).", "r²SCAN+rVV10 single point on a slab in our DFT code, with a search for lower electronic states, 2 runs (108 to 114 atoms): 128 to 219 s each on 16 vCPUs (AMD EPYC, Intel Xeon).", "optB88-vdW single point on a slab in our DFT code, with a search for lower electronic states, 2 runs (108 to 114 atoms): 47 to 100 s each on 16 vCPUs (AMD EPYC).", "RPBE single point on a slab in our DFT code, with a search for lower electronic states, 2 runs (108 to 114 atoms): 45 to 48 s each on 16 vCPUs (AMD EPYC).", "searches for saddles and their ends with a learned potential, and not DFT (114 atoms): 23 s on one shared H100.", "rev-vdW-DF2 force constants of an adsorbate by finite differences in our DFT code (114 atoms): 586 s on 16 vCPUs (AMD EPYC)."]}